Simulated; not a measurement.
{"what": "The passage of one Ga atom through graphene with a six-atom hole (one ring) whose 6 rim atoms are replaced by O.", "series": ["Metals through graphene with a six-atom hole (one ring) whose 6 rim atoms are replaced by O (the metal changes)", "Ga through openings in graphene (the opening changes)"], "method": "Plane-wave PAW DFT in our DFT code, with a smooth cutoff about 540 eV, Gaussian smearing of 0.05 eV, a dipole correction and a search for lower electronic states at each minimum and top. Structures, and every value that names no other method, are from r²SCAN+rVV10 on a shifted 2×2 k-mesh, at its own lattice constant. The values of HSE06+rVV10, rev-vdW-DF2, RPBE are single points at those structures, and not their own minima or saddles. HSE06's rVV10 has our DFT code's own fitted damping. RPBE has no dispersion. Each value under energies includes the change that r²SCAN+rVV10 gave on a shifted 4×4 k-mesh. The periodic cell is neutral, with one guest, and the sheet free-standing, with no substrate, metal film or field. Energies are static, with no zero-point or thermal terms, and with collinear spin and no spin–orbit coupling.", "search": "The learned potential PET-MAD-S 1.6 proposed the structures: it dropped the atom on up to ten spots of each face (or of one, where they're alike) and put it at 16 random places in the sheet, all within 3.4 Å of the defect's middle. The minima and tops given here were then relaxed in r²SCAN+rVV10, with every atom free and the cell fixed, the tops by a climbing elastic band. The atom was also dropped into the widest channel in r²SCAN+rVV10 itself. The path is the lowest over all those hops, which may be joined through copies by symmetry. Hops that looked far lower than the highest weren't climbed. No path was tried on which the atom stays behind in place of one of the sheet's, so a lower route may exist.", "lab_check": "The barriers are unchecked, as we found no measured one for a metal's passage through a known opening. Against related measurements, mostly on supported sheets or bulk crystals, r²SCAN+rVV10 missed two of our marks. Taking a top under the free atom's energy plus 0.3 eV as passable, it gave 4 of 5 reported outcomes (3 of them inferred with DFT's help), but not the only one that was blocked, Au at bilayer silica. For K on graphene it gave a binding 46% (0.46 eV) stronger, and a height just over 7% lower, than those on graphite, against marks of 25% and 7%. It met our marks on 6 bond lengths in graphene's holes (1.2% off on average; 4 are EXAFS fits of N-doped carbon powders) and on adatoms' sites and magnetism (5 of 6 right, but not Co's site).", "known_errors": "The search can miss a lower path or minimum. A second one, with other random starts and twice the effort, moved 5 of 58 random cases' barriers by over 0.1 eV: one down by 0.4 eV (53%), and four up by 8 to 14%. Another learned potential led DFT to a barrier over 0.1 eV lower in 2 of 27 (by 4 to 5%), and to such a deeper minimum in 1 of 28 (by 7% of its binding). Cells about twice as large moved 10 barriers by 0.05 eV on average (1.5% of their mean, but 45% of the smallest), and their binding energies by up to 7%, though the cases that depend most on the k-mesh weren't among them. In 4 cases VASP, on the same structures, differed by up to 0.02 eV in the barrier (at most 8%) and up to 0.13 eV in the binding energy (29% of that one).", "definitions": "A minimum counts if the guest has pulled none of the sheet's atoms from its place and lies within 4.2 Å of the defect's axis, or else only where no other was found. A landing is the lowest such one that an atom dropped from that side relaxed into, which can lie within the sheet, or at which the proposed paths stopped at over 0.5 Å from the middle on that side, if the way from there has the same top. A barrier is the path's top over that landing, so it leaves out the energy to get away again afterwards. The binding energy is the free atom's and the empty sheet's, less that of the deepest minimum that counts, which needn't lie on the path. A height is over the sheet's middle plane, as that lies about the atom. The solid metal is α-Ga.", "empty_sheet": {"cell": "C60O6", "unstrained_lattice_constant_A": 2.455, "faces_are_alike": true, "widest_straight_channel_radius_to_the_nuclei_A": 2.83, "buckling_A": 0.0, "cell_moment_muB": {"r²SCAN+rVV10": 0.0, "HSE06+rVV10": 0.0, "rev-vdW-DF2": 0.0, "RPBE": 0.0}, "work_function_of_the_upper_face_eV": 4.06, "about": "This is the lowest form that was found from starts near the plain cut. One whose atoms have hopped to other sites could be lower.", "largest_move_as_the_opening_relaxed_A": 0.04}, "free_atom_moment_muB": {"r²SCAN+rVV10": 1.0, "HSE06+rVV10": 1.0, "rev-vdW-DF2": 1.0, "RPBE": 1.0}, "outcome": "From above the atom relaxes as far as it does from below, so no barrier was found on the way in. What holds it back is the depth of its minimum.", "energies": {"barrier_from_above_eV": {"r²SCAN+rVV10": 0.0}, "binding_energy_eV": {"r²SCAN+rVV10": 1.03, "HSE06+rVV10": 1.04, "rev-vdW-DF2": 1.18, "RPBE": 0.52}, "deepest_minimum_over_the_solid_metal_eV": {"r²SCAN+rVV10": 2.0}, "deepest_minimum_over_an_adatom_on_the_perfect_sheet_eV": {"r²SCAN+rVV10": -0.05, "HSE06+rVV10": -0.04, "rev-vdW-DF2": -0.16, "RPBE": -0.04}}, "agreement": {"binding_energy": "The 4 functionals span 0.66 eV (64% of r²SCAN+rVV10's value), and agree on the sign."}, "landing_from_above": {"height_A": -0.0, "nearest_neighbours_A": {"O": [2.7, 2.7, 2.81, 2.82, 2.92, 2.92]}, "guest_hirshfeld_moment_muB": 0.03, "guest_bader_charge_e": 0.84, "largest_move_of_a_sheet_atom_A": 0.01, "cell_moment_muB": {"r²SCAN+rVV10": 0.66, "HSE06+rVV10": 0.99, "rev-vdW-DF2": 0.03, "RPBE": 0.02}, "about_the_moments": "On the finer k-mesh r²SCAN+rVV10 gives the cell 0.04 μB, so these moments, and the splitting of any levels, come partly from the coarser one.", "work_function_of_the_upper_face_eV": 3.14}, "structures": {"about": "Cartesian positions in Å, from r²SCAN+rVV10, of the guest and of 24 of the sheet's atoms about its way.", "cell": [[14.728, 0.0, 0.0], [-7.364, 12.755, 0.0], [0.0, 0.0, 14.0]], "empty": ["C -1.21 3.51 0.00", "O 0.00 2.83 0.00", "C 2.43 -2.80 0.00", "C 3.66 -3.53 0.00", "O 2.45 -1.41 0.00", "O 2.45 1.41 0.00", "C 3.64 0.70 0.00", "C 1.21 3.51 0.00", "C 2.43 2.80 0.00", "C 3.64 -0.70 0.00", "C -3.66 -3.53 0.00", "C -4.89 -1.40 0.00", "C -4.89 1.40 0.00", "C -3.64 0.70 0.00", "C -1.23 -4.93 0.00", "C -2.43 -2.80 0.00", "C -1.21 -3.51 0.00", "C -3.64 -0.70 0.00", "O -2.45 -1.41 0.00", "O -2.45 1.41 0.00", "C -2.43 2.80 0.00", "C 1.23 -4.93 0.00", "O 0.00 -2.83 0.00", "C 1.21 -3.51 0.00"], "landing_from_above": ["Ga -0.06 -0.11 0.00", "C -1.22 3.51 0.00", "O 0.00 2.81 0.00", "C 2.43 -2.81 0.00", "C 3.66 -3.53 0.00", "O 2.44 -1.41 0.00", "O 2.44 1.41 0.00", "C 3.65 0.70 0.00", "C 1.22 3.51 0.00", "C 2.43 2.81 0.00", "C 3.65 -0.70 0.00", "C -3.66 -3.53 0.00", "C -4.89 -1.41 0.00", "C -4.89 1.41 0.00", "C -3.65 0.70 0.00", "C -1.23 -4.94 0.00", "C -2.43 -2.81 0.00", "C -1.22 -3.51 0.00", "C -3.65 -0.70 0.00", "O -2.43 -1.41 0.00", "O -2.44 1.41 0.00", "C -2.43 2.81 0.00", "C 1.23 -4.94 0.00", "O 0.00 -2.81 0.00", "C 1.22 -3.51 0.00"]}, "run_times": ["relaxation with r²SCAN+rVV10 in our DFT code (2 atoms): 4 s on 8 vCPUs (AMD EPYC).", "starting structures, relaxed by the learned potential PET-MAD-S 1.6 (66 atoms): 47 s on 4 vCPUs (AMD EPYC).", "r²SCAN+rVV10 relaxations in our DFT code, with searches for lower electronic states, 8 runs (66 to 67 atoms): 65 to 827 s each on 16 vCPUs (AMD EPYC, Intel Xeon).", "a search for resting places and paths, by the learned potential PET-MAD-S 1.6 (67 atoms): 83 s on 8 vCPUs (Intel Xeon).", "single points in our DFT code, with searches for lower electronic states, by r²SCAN+rVV10, rev-vdW-DF2, RPBE, 3 runs (1 to 67 atoms): 205 to 339 s each on 16 vCPUs (AMD EPYC).", "HSE06+rVV10 single point in our DFT code, started from r²SCAN+rVV10's, with searches for lower electronic states (67 atoms): 32 s on one H100.", "HSE06+rVV10 single point in our DFT code, started from r²SCAN+rVV10's, with searches for lower electronic states, 2 runs (1 to 66 atoms): 23 to 24 s each on one H200.", "r²SCAN+rVV10 relaxation of the solid metal in our DFT code (4 atoms): 34 s on 8 vCPUs (AMD EPYC)."]}